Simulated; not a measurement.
{"formula": "Pd8Sb2Se", "space_group": "C2/m", "property": "plasma frequency and Fermi velocity", "method": {"name": "r²SCAN", "program": "The DFT code and BoltzTraP2 26.3.1", "known_error": "In our tests on 28 metals, its plasma frequencies missed the measured ones by 13% in the median and were mostly too high, most of all in the magnets Fe and FeSn, at 1.7 and 2.6 times the measured."}, "notes": ["BoltzTraP2 interpolated the bands from 814 irreducible k-points. The sums over the Fermi surface are at 300 K, without spin–orbit coupling. The plasma frequency is Drude's, unscreened. All electrons are taken to have one mean free path λ, which isn't calculated. Correlations that make electrons heavier are left out."], "values": {"plasma_frequency_eV": 3.67, "rms_fermi_velocity_1e5_m_per_s": 4.86, "resistivity_times_mean_free_path_1e-16_ohm_m2": 18.8, "lowest_plasma_frequency_eV": 2.51, "highest_plasma_frequency_eV": 4.13, "resistivity_times_mean_free_path_along_best_axis_1e-16_ohm_m2": 14.1, "resistivity_times_mean_free_path_along_worst_axis_1e-16_ohm_m2": 36.9}, "structure": {"cell": {"a": 14.586, "b": 4.33, "c": 6.24, "beta": 111.24}, "sites": [["Pd", "4i", 0.0952, 0, 0.4347], ["Pd", "4i", 0.1636, 0, 0.9402], ["Pd", "4i", 0.3075, 0, 0.7287], ["Pd", "4i", 0.4787, 0, 0.2169], ["Sb", "4i", 0.3217, 0, 0.322], ["Se", "2a", 0, 0, 0]], "relaxed_in": "r²SCAN", "starting_structure": "a calculated one from the Alexandria database"}, "ground_state": {"method": "r²SCAN", "program": "dft", "energy_above_hull_meV_per_atom": 58, "magnetic_order": "none"}, "notes_on_the_results": {"notes": ["The plasma frequency is 4.13 eV at 2° from c, 4.12 along b and 2.51 at 2° from the normal to the bc plane, with a root mean square of 3.67. On their own k-mesh, these sums have 0.36 states per eV and atom at the Fermi level.", "The resistivity times λ is 14.1 × 10⁻¹⁶ Ω m² along c, 16.1 along b and 36.9 normal to the bc plane, with a harmonic mean of 18.8."]}, "run_times": {"this_property": ["r²SCAN single point with band energies, 5 runs (11 atoms, 243 k-points): from 13 s (bands at 121 k-points) to 61 s (bands at 320 k-points) on 16 vCPUs, summing to 2.6 min.", "BoltzTraP2, band interpolation and Boltzmann transport, 3 runs (11 atoms, 6 bands): from 3 s (121 irreducible k-points) to 6 s (814 irreducible k-points) on 4 vCPUs (AMD EPYC), summing to 12 s.", "Together these used 43 vCPU-minutes."]}}